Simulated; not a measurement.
{"material": "SnSSe (Se–Sn–S from the bottom) on SnSSe (S–Sn–Se from the bottom), antiparallel", "series": ["One layer on SnSSe (S–Sn–Se from the bottom), antiparallel, on a common lattice: the upper layer changes", "SnSSe (Se–Sn–S from the bottom) on one layer, antiparallel, on a common lattice: the lower layer changes", "Bilayers of one compound, octahedral (T), in which one layer is the mirror image of the other: the compound changes"], "method": "Plane-wave PAW DFT in VASP, with static nuclei and a dipole correction, for a free-standing stack. It's relaxed in r²SCAN+rVV10 at 380 eV and 12×12 k-points, and again in each of rev-vdW-DF2, optB86b-vdW and LDA, on that method's own lattice. The lattice is the lone layer's. HSE06-D3(BJ) gives single points on the r²SCAN+rVV10 structures, at 350 eV and 9×9 k-points. Levels are generalised Kohn–Sham ones, on the mesh and the lines of symmetry, or for HSE06 on its mesh and at the main method's edges and valleys. Spin–orbit coupling is left out unless it's named, and starts with spin were tried in r²SCAN+rVV10. Each layer's type of structure is assumed, and it may never have been made in that form. The whole upper layer is shifted along the cell's long diagonal, and at each shift only its mean place in the plane is held. Each stacking keeps its symmetry, which in the hollows is threefold. Barriers and stresses are read from a Fourier series through those energies and slopes. Real bilayers switch by moving their walls, so the barrier gives no coercive field. The FFT grids are set by hand, so that compared runs share them, and VASP warns wherever one is under its accurate size.", "definitions": "In the eclipsed stacking the facing anions lie over each other, and the hollow ones are a third and two thirds of the cell's long diagonal from it. A stacking's letters are its planes' sites from the bottom, with capitals for the anions and a space between layers. Two layers are parallel if the sites run the same way from the first plane of each to its second. The binding energy is against the layers alone on the same lattice, per area of one interface, and a spacing is between the facing planes of atoms. The potential's step is the electrostatic potential in the vacuum above less that below, and so is positive where the dipole points up. An electron's vacuum level is that much higher below than above. The polarisation is the dipole per area, which is ε₀ times the step. The moved electrons are those that cross the middle of a gap as the layers are put together.", "known_errors": ["Against measurements, r²SCAN+rVV10's mean absolute error, as a share of their mean, is 16% for the steps of BN's and four dichalcogenides' parallel stacks of 2 to 6 layers (chiefly Wang et al., arXiv:2108.07659, and Cao et al., arXiv:2407.20303; 14 values, mostly too low; 18% in changes between like cases, with 13 of 16 the right way; mark met); 2.8% for a BN bilayer's steps up to 1.7 GPa (arXiv:2609.30491; 5 values, mostly too high; 13% in changes between like cases, with 10 of 10 the right way; mark met); 6% for the splittings at K between the layers of WSe₂ (2 values; 36% in changes between like cases, with 1 of 1 the right way; mark met); 7% for bilayers' shear modes (10 values, mostly too low; 29% in changes between like cases, with 4 of 4 the right way; mark met); 6% for their breathing modes (7 values, mostly too low; 48% in changes between like cases, with 5 of 5 the right way; mark met); 51% for a shear wall's width in WS₂ (Weston et al., arXiv:1911.12664, who don't define it; 1 value, too high; mark missed); 0.3% for hexagonal layers' lattice constants, against their bulk crystals' (11 values, mostly too high; 2.2% in changes between like cases, with 53 of 53 the right way; mark met); 1.6% for the distances between layers' middles, against their bulk crystals' (13 values, mostly too high; 3.4% in changes between like cases, with 67 of 67 the right way; mark met). The marks are our own, and were set beforehand.", "Barriers and binding energies weren't checked against measurements. In an early sample of these bilayers, the bridge's energy differs from the RPA's by 6% (40 cases, and 30% at worst) in r²SCAN+rVV10, and by 77% (40 cases, mostly above, and 124% at worst) in HSE06-D3(BJ). Neither the RPA nor HSE06-D3(BJ) has its own spacings, on which that energy depends steeply.", "The LDA has no long-range dispersion. Its binding energies in an early sample of bilayers differ from r²SCAN+rVV10's by 34% (144 cases, mostly below, and 50% at worst).", "In an early sample, Quantum ESPRESSO differs from VASP by 7% (47 cases, mostly below, and at worst −9.9 against +1.9 mV) in the step, and 11% (56 cases, mostly below, and 18% at worst) in the bridge's energy. Each such percentage is the sum of the differences' sizes over the sum of the values'. A later case can differ by more than the sample's worst.", "A Janus layer's own step differs between the codes through Quantum ESPRESSO's potentials, which were made for PBE. In one MoSSe layer its step is 11% under VASP's with PseudoDojo's and 5% over with SG15's, while harder potentials move VASP's by under 2%.", "Band edges and gaps weren't checked against measurements. These methods' gaps, HSE06's included, are usually under a free layer's quasiparticle gap."], "layers_from_the_bottom": [{"layer": "SnSSe (S–Sn–Se from the bottom)", "structure": "octahedral (T)", "r²SCAN+rVV10": {"own_lattice_constant_A": 3.736, "strain_percent": 0.0, "size_of_its_own_step_V": 0.301}}, {"layer": "SnSSe (Se–Sn–S from the bottom)", "structure": "octahedral (T)", "r²SCAN+rVV10": {"own_lattice_constant_A": 3.736, "strain_percent": 0.0, "size_of_its_own_step_V": 0.301}}], "symmetry": "The two hollow stackings are each other's mirror images, with the same energy and opposite dipoles. So only the first is listed, and the bridge and the eclipsed stacking have no vertical dipole.", "lattice_constant_A": {"r²SCAN+rVV10": 3.736, "rev-vdW-DF2": 3.758, "optB86b-vdW": 3.751, "LDA": 3.696}, "binding_energy_in_the_lower_hollow_meV_per_A2": {"r²SCAN+rVV10": 16.09, "LDA": 12.75}, "stackings": {"first hollow": {"sites": "AbC AcB", "spacing_A": {"r²SCAN+rVV10": 3.178, "rev-vdW-DF2": 2.993, "optB86b-vdW": 3.006, "LDA": 2.822}, "potential's_step_mV": {"r²SCAN+rVV10": 3.0, "rev-vdW-DF2": 13.2, "optB86b-vdW": 12.0, "LDA": 17.1, "HSE06-D3(BJ)": 3.7}, "upward_force_left_on_the_upper_layer_eV_per_A_per_cell": {"HSE06-D3(BJ)": -0.104}, "electrons_moved_up_1e12_per_cm2": {"r²SCAN+rVV10": [0.08]}, "rise_of_the_mean_potential_at_the_atoms_between_the_layers_mV": {"r²SCAN+rVV10": 2.9, "rev-vdW-DF2": 14.0, "rev-vdW-DF2 with spin–orbit coupling": 15.3, "optB86b-vdW": 12.7, "LDA": 18.4, "HSE06": 2.6}, "shear_mode_of_rigid_layers_per_cm": {"r²SCAN+rVV10": 16.5, "optB86b-vdW": 18.6, "LDA": 21.5}, "breathing_mode_of_rigid_layers_per_cm": {"r²SCAN+rVV10": 28.3, "rev-vdW-DF2": 29.1, "optB86b-vdW": 29.0, "LDA": 32.1}, "gap_eV": {"r²SCAN+rVV10": 1.154, "rev-vdW-DF2": 0.696, "rev-vdW-DF2 with spin–orbit coupling": 0.561, "optB86b-vdW": 0.713, "LDA": 0.652, "HSE06": 1.562}, "valence_and_conduction_edges_against_the_vacuum_above_eV": {"r²SCAN+rVV10": [-6.624, -5.47], "rev-vdW-DF2": [-6.434, -5.737], "rev-vdW-DF2 with spin–orbit coupling": [-6.292, -5.732], "optB86b-vdW": [-6.388, -5.675], "LDA": [-6.33, -5.678], "HSE06": [-6.854, -5.292]}, "their_places": {"r²SCAN+rVV10": ["0.08 of the way from Γ to M, with 52% and 48% on the layers from the bottom", "M, with 41% and 59% on the layers from the bottom"], "rev-vdW-DF2 with spin–orbit coupling": ["Γ, with 55% and 46% on the layers from the bottom", "M, with 37% and 63% on the layers from the bottom"], "HSE06": ["0.08 of the way from Γ to M, with 51% and 49% on the layers from the bottom", "M, with 42% and 58% on the layers from the bottom"]}}, "bridge": {"sites": "midway between the hollows", "energy_over_the_first_hollow_meV_per_cell": {"r²SCAN+rVV10": 16.86, "LDA": 26.17, "HSE06-D3(BJ)": 26.68}, "spacing_A": {"r²SCAN+rVV10": 3.305, "LDA": 2.998}, "upward_force_left_on_the_upper_layer_eV_per_A_per_cell": {"HSE06-D3(BJ)": -0.097}}, "eclipsed": {"sites": "AbC CbA", "energy_over_the_first_hollow_meV_per_cell": {"r²SCAN+rVV10": 78.18, "LDA": 96.31, "HSE06-D3(BJ)": 128.24}, "spacing_A": {"r²SCAN+rVV10": 3.907, "rev-vdW-DF2": 3.811, "optB86b-vdW": 3.806, "LDA": 3.75}, "upward_force_left_on_the_upper_layer_eV_per_A_per_cell": {"HSE06-D3(BJ)": -0.08}}}, "sliding_between_the_hollows": {"change_in_the_step_from_the_first_to_the_second_mV": {"r²SCAN+rVV10": -6.0, "rev-vdW-DF2": -26.4, "optB86b-vdW": -24.0, "LDA": -34.2, "HSE06-D3(BJ)": -7.3}, "half_the_change_in_polarisation_pC_per_m": {"r²SCAN+rVV10": 0.027, "rev-vdW-DF2": 0.117, "optB86b-vdW": 0.106, "LDA": 0.152, "HSE06-D3(BJ)": 0.032}, "methods_agree_on_that_change's_sign": "yes", "barrier_from_the_lower_hollow_meV_per_cell": {"r²SCAN+rVV10": 16.86, "LDA": 26.17}, "barrier_from_the_lower_hollow_meV_per_A2": {"r²SCAN+rVV10": 1.395, "LDA": 2.212}, "largest_shear_stress_out_of_the_lower_hollow_MPa": {"r²SCAN+rVV10": 329.0, "LDA": 528.0}}, "lone_wall_between_opposite_domains": {"model": "These are worked out from each method's sliding curve and the layer's stiffness, by the continuum Frenkel–Kontorova model of two flat sheets that share the strain, and not from a cell with a wall in it. A shear wall runs along the slip, and a tensile one across it. The width is the slip over its steepest gradient.", "layer's_C11_and_C12_N_per_m": {"r²SCAN+rVV10": [76.1, 18.9], "rev-vdW-DF2": [66.6, 16.1], "optB86b-vdW": [67.7, 16.4], "LDA": [72.2, 17.8]}, "shear_wall's_energy_eV_per_nm": {"r²SCAN+rVV10": 0.72, "optB86b-vdW": 0.759, "LDA": 0.876}, "shear_wall's_width_nm": {"r²SCAN+rVV10": 3.86, "optB86b-vdW": 3.3, "LDA": 2.95}, "tensile_wall's_energy_eV_per_nm": {"r²SCAN+rVV10": 1.174, "optB86b-vdW": 1.234, "LDA": 1.428}, "tensile_wall's_width_nm": {"r²SCAN+rVV10": 6.29, "optB86b-vdW": 5.36, "LDA": 4.82}}, "r²SCAN+rVV10_along_the_long_diagonal": {"shift_from_the_eclipsed_stacking_A": [0.0, 1.079, 2.157, 2.696, 3.236], "energy_meV_per_cell": [78.18, 50.22, 0.0, 9.67, 16.86], "spacing_A": [3.907, 3.607, 3.178, 3.251, 3.305], "potential's_step_mV": [0.0, 1.1, 3.0, 2.5, 0.0]}, "r²SCAN+rVV10_structure_in_the_first_hollow": {"cell_A": [[3.2357, -1.8681, 0.0], [3.2357, 1.8681, 0.0], [0.0, 0.0, 24.0]], "fractional_positions": {"S": "0.0000 0.0000 0.3067; 0.3333 0.3333 0.6932", "Sn": "0.3333 0.3333 0.3670; 0.6667 0.6667 0.6330", "Se": "0.6667 0.6667 0.4338; 0.0000 0.0000 0.5662"}}, "run_times": ["r²SCAN+rVV10 relaxation in VASP, 7 runs (3 to 6 atoms): 120 to 403 s each on 8 vCPUs (AMD EPYC, Intel Xeon).", "r²SCAN+rVV10 relaxation in VASP, 4 runs (6 atoms): 265 to 446 s each on 16 vCPUs (AMD EPYC, Intel Xeon).", "r²SCAN+rVV10 single point and bands in VASP (6 atoms): 123 s on 16 vCPUs (AMD EPYC).", "r²SCAN+rVV10 single points in VASP (6 atoms): 616 s on 8 vCPUs (AMD EPYC).", "rev-vdW-DF2 relaxation in VASP, 9 runs (3 to 6 atoms): 70 to 251 s each on 8 vCPUs (AMD EPYC, Intel Xeon).", "rev-vdW-DF2 single point and bands in VASP (6 atoms): 111 s on 8 vCPUs (AMD EPYC).", "rev-vdW-DF2 single point and bands with spin–orbit coupling in VASP (6 atoms): 177 s on 16 vCPUs (AMD EPYC).", "rev-vdW-DF2 single points in VASP (6 atoms): 191 s on 8 vCPUs (Intel Xeon).", "optB86b-vdW relaxation in VASP, 9 runs (3 to 6 atoms): 31 to 229 s each on 8 vCPUs (AMD EPYC, Intel Xeon).", "optB86b-vdW single point and bands in VASP (6 atoms): 198 s on 8 vCPUs (AMD EPYC).", "optB86b-vdW single points in VASP (6 atoms): 162 s on 8 vCPUs (AMD EPYC).", "LDA relaxation in VASP, 9 runs (3 to 6 atoms): 21 to 366 s each on 8 vCPUs (AMD EPYC, Intel Xeon).", "LDA single point and bands in VASP (6 atoms): 77 s on 8 vCPUs (AMD EPYC).", "LDA single points in VASP (6 atoms): 235 s on 8 vCPUs (AMD EPYC).", "HSE06-D3(BJ) single point in VASP, 3 runs (6 atoms): 710 to 1,304 s each on 32 vCPUs (AMD EPYC, Intel Xeon).", "r²SCAN+rVV10 single points with spin in VASP (6 atoms): 514 s on 8 vCPUs (AMD EPYC).", "r²SCAN+rVV10 single points of the layers, together and alone, in VASP (6 atoms): 192 s on 8 vCPUs (AMD EPYC)."]}